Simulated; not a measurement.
{"formula": "Nb2Ga3Ge", "space_group": "C2/m", "property": "relaxed structure and formation energy", "method": {"name": "r²SCAN", "program": "dft", "known_error": "On alloys and other crystals with few anions or none in our tests, it missed measured formation enthalpies by 0.05 eV per atom and volumes by 1.5% on average. Its competing phases and elements may have used any of our builds. Put on one zero, their energies agreed within 0.13 meV per atom in nine of ten, but about one magnetic run in fifty ended in another state."}, "notes": ["A learned potential took the relaxation's first steps, and DFT finished it. No distortion of lower symmetry was looked for, except any that an order of spins or orbitals brings, so the crystal may be unstable against one.", "The hull is built from a list of measured and predicted phases of these elements, in the same method. Most of those were relaxed by a learned potential and then loosely by DFT, which in a few left the potential's cell as it was.", "In our tests the cohesive energies of 22 transition metals missed by 0.4 eV per atom on average, and a compound carries its elements' errors in proportion.", "The states at the Fermi level are averaged over about 0.1 eV.", "A label such as Nb1 counts that element's sites, in the structure's order.", "The formation energy is relative to bcc Nb, α-Ga and diamond Ge.", "Our list of phases has no other structure of this formula, so none was compared."], "values": {"formation_energy_eV_per_atom": -0.295, "energy_above_hull_meV_per_atom": 90, "cohesive_energy_eV_per_atom": 4.5, "band_gap_eV": 0.0, "states_at_fermi_level_per_eV_per_atom": 0.41, "unenhanced_sommerfeld_coefficient_mJ_per_K2_per_mol_of_atoms": 0.96, "density_g_per_cm3": 7.6, "volume_Å3_per_atom": 17.03, "magnetic_order": "none", "dimensions_of_bonding": 3, "is_polar": false, "nearest_neighbours_Å": {"Ga–Ga": 2.47, "Ge–Ge": 2.59, "Nb–Ge": 2.62}, "neighbours": {"Nb1": "4 Ge (2 at 2.71 and 2 at 2.78 Å), 4 Ga (2 at 2.73, 1 at 2.80 and 1 at 2.88 Å) and 4 Nb (2 at 3.00, 1 at 3.17 and 1 at 3.44 Å)", "Nb2": "3 Ge (2 at 2.62 and 1 at 2.74 Å), 4 Ga (2 at 2.75, 1 at 2.86 and 1 at 3.06 Å) and 5 Nb (2 at 3.00, 2 at 3.10 and 1 at 3.44 Å)", "Ga1": "5 Ga (1 at 2.56, 2 at 2.69 and 2 at 2.78 Å) and 2 Nb at 2.80 and 2.86 Å", "Ga2": "5 Ga (1 at 2.56, 2 at 2.66 and 2 at 2.69 Å) and 3 Nb (2 at 2.75 and 1 at 2.88 Å)", "Ga3": "5 Ga (1 at 2.47, 2 at 2.66 and 2 at 2.78 Å) and 3 Nb (2 at 2.73 and 1 at 3.06 Å)", "Ge": "1 Ge at 2.59 Å and 7 Nb at 2.62 to 2.78 Å"}, "shortest_distances_of_other_pairs_Å": {"Ga–Ge": 3.31}, "lowest_mixture_of_other_formulas": [{"formula": "NbGa3", "space_group": "I4/mmm", "share_of_atoms": 0.667, "formation_energy_eV_per_atom": -0.348, "structure_is_from": "the Materials Project"}, {"formula": "Nb5Ge3", "space_group": "I4/mcm", "share_of_atoms": 0.191, "formation_energy_eV_per_atom": -0.555, "structure_is_from": "Alexandria"}, {"formula": "NbGe2", "space_group": "P6_222", "share_of_atoms": 0.143, "formation_energy_eV_per_atom": -0.329, "structure_is_from": "the Materials Project"}], "energy_above_that_mixture_meV_per_atom": 90}, "structure": {"cell": {"a": 11.99, "b": 3.651, "c": 9.564, "beta": 102.59}, "sites": [["Nb", "4i", 0.0339, 0, 0.3486], ["Nb", "4i", 0.265, 0, 0.6339], ["Ga", "4i", 0.1605, 0, 0.8751], ["Ga", "4i", 0.1799, 0, 0.1466], ["Ga", "4i", 0.484, 0, 0.8679], ["Ge", "4i", 0.3945, 0, 0.4308]], "relaxed_in": "r²SCAN", "before_relaxation": {"source": "a calculated one from the Alexandria database", "space_group": "C2/m", "cell": {"a": 12.106, "b": 3.676, "c": 9.636, "beta": 103.1}, "sites": [["Nb", "4i", 0.0332, 0, 0.3488], ["Nb", "4i", 0.2656, 0, 0.632], ["Ga", "4i", 0.1638, 0, 0.8745], ["Ga", "4i", 0.1772, 0, 0.1479], ["Ga", "4i", 0.4878, 0, 0.8677], ["Ge", "4i", 0.394, 0, 0.4293]]}}, "notes_on_the_results": {"notes": ["No lower state came from starting with parallel or opposed spins."]}, "run_times": {"relaxation_and_ground_state": ["The learned potential PET-MAD, first guess at the structure, which DFT may not use (12 atoms): 9 s on 4 vCPUs (AMD EPYC).", "r²SCAN single point, 4 runs (12 atoms): from 18 s (180 k-points, light settings) to 23 s (48 k-points, spin-polarised) on 4 vCPUs (Intel Xeon), summing to 84 s.", "r²SCAN single point, 9 runs: from 9 s to 24 s (both of those: 12 atoms, 180 k-points, spin-polarised, light settings) on 16 vCPUs (Intel Xeon), summing to 2.2 min.", "r²SCAN relaxation (12 atoms, 200 k-points, 7 steps): 26 s on 16 vCPUs (Intel Xeon).", "r²SCAN single point with band energies (12 atoms, 225 k-points, bands at 283 k-points): 22 s on 16 vCPUs (Intel Xeon).", "Together these used 54 vCPU-minutes."]}}